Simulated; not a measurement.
{"formula": "MgZnSe2", "space_group": "P-4m2", "property": "a dopant's or impurity's charge states, levels and formation energy", "of": {"defect": "interstitial B"}, "series": ["Guests between the atoms in MgZnSe2 (P-4m2)", "B between the atoms in different crystals"], "results": {"r²SCAN+rVV10": {"method": {"name": "r²SCAN+rVV10 supercell at one k-point, searched from several starting structures in PBEsol, corrected for its size, and set against HSE06's band edges, with the energies of the states that are stable or nearly so from a larger supercell of 96 atoms", "program": "VASP 6.6.1 for the supercells and the alignment of the band edges, and our DFT code for the host's permittivities, gap in HSE06 and competing phases, with our own scripts for the search, the relaxations and the size correction", "known_error": "As it's run here, against 10 measured levels of interstitials (all in Si or Ge), this method was 0.08 eV off on average, or 7% of the gap (18% at worst), where guessing mid-gap is 27% off. Any that it didn't find in the gap (2) count as at its edge. That passed our mark. The tests of the method as it's run here weren't blind: the calculation, and our rules for which values count, were refined after results on those cases had been seen, though nothing was fitted to them. Formation energies were checked only for 8 interstitial 3d metals in Si, and were 0.43 eV (16%) from measured ones on average, and mostly too low.", "formation_energies": "They are VASP's, all lowered by 0.03 eV, which is our DFT code's difference from it on single points at a charge of +1, each with its own elements. That is because VASP's PAW files here are lighter."}, "values": {"host_band_gap_in_HSE06_eV": 2.94, "stable_charges": [3, 1, 0, -1], "transition_levels": [{"charges": "+3/+1", "above_valence_band_eV": 1.02, "below_conduction_band_eV": 1.92}, {"charges": "+1/0", "above_valence_band_eV": 2.06, "below_conduction_band_eV": 0.88}, {"charges": "0/-1", "above_valence_band_eV": 2.4, "below_conduction_band_eV": 0.54}], "formation_energy_with_fermi_level_at_valence_band_top_eV": {"+3": 0.22, "+2": 1.8, "+1": 2.26, "0": 4.32, "-1": 6.72, "-2": 10.17}, "formation_energy_with_fermi_level_in_mid_gap_eV": 3.73, "growth_for_these_energies": {"favours_the_defect": "most", "chemical_potentials_from_elements_at_0_K_eV": {"B": 0.0}, "in_equilibrium_with": ["elemental B"]}, "unpaired_electrons": {"+3": 0, "+1": 0, "0": 1, "-1": 0}, "capture_of_a_carrier": {"charge_before": 0, "captures": "hole", "zero_phonon_line_eV": 2.07, "relaxation_energy_eV": 0.97, "mean_phonon_energy_meV": null, "huang_rhys_factor": null, "classical_barrier_to_nonradiative_capture_eV": null, "emission_peak_if_radiative_eV": 1.1, "emission_width_at_300_K_eV": null}}, "bader_charges": {"method": "Bader's partition of r²SCAN+rVV10's density in our DFT code, on VASP's structures and spins, in units of e. They are usually much smaller than formal charges.", "by_the_cell's_charge": {"+3": {"guest": 0.75, "nearest_neighbours": [{"element": "Se", "count": 4, "mean_charge": -1.06, "in_the_perfect_crystal": -1.25}]}, "+1": {"guest": 0.49, "nearest_neighbours": [{"element": "Zn", "count": 1, "mean_charge": 0.49, "in_the_perfect_crystal": 0.85}, {"element": "Se", "count": 3, "mean_charge": -1.12, "in_the_perfect_crystal": -1.25}]}, "0": {"guest": 0.22, "nearest_neighbours": [{"element": "Zn", "count": 2, "mean_charge": 0.74, "in_the_perfect_crystal": 0.85}, {"element": "Se", "count": 1, "mean_charge": -1.23, "in_the_perfect_crystal": -1.25}]}, "−1": {"guest": 0.07, "nearest_neighbours": [{"element": "Zn", "count": 2, "mean_charge": 0.61, "in_the_perfect_crystal": 0.85}, {"element": "Se", "count": 1, "mean_charge": -1.32, "in_the_perfect_crystal": -1.25}]}}}, "second_code": {"method": "Our DFT code repeated the stable states in r²SCAN+rVV10 as single points on VASP's structures and spins, with its own PAW files and its own energies of the elements. It then searched each for a lower electronic state, with the spin free and the atoms held. The structures, the band edges, any change in a larger supercell and any hydrogen-like estimate are taken from the first calculation, so those aren't checked.", "levels_above_valence_band": {"(+3/+1)": {"VASP_eV": 1.02, "dft_eV": 1.02, "difference_as_percent_of_the_gap": 0.0}, "(+1/0)": {"VASP_eV": 2.06, "dft_eV": 2.1, "difference_as_percent_of_the_gap": 1.3}, "(0/−1)": {"VASP_eV": 2.4, "dft_eV": 2.39, "difference_as_percent_of_the_gap": -0.2}}, "formation_energy_from_the_elements_in_mid_gap": {"VASP_eV": 3.76, "dft_eV": 3.73, "difference_as_percent": -0.8}, "search_by_charge": {"+3": "It found no state more than 0.05 eV lower.", "+1": "It found no state more than 0.05 eV lower.", "0": "It found no state more than 0.05 eV lower.", "−1": "It found no state more than 0.05 eV lower."}}, "g0w0": {"method": "Our DFT code ran G₀W₀ from r²SCAN, without spin–orbit coupling, on the host's own cell, with a k-mesh of 4×4×3, and on the defect's closed shells, with the supercell's 48 sites and one k-point. A closed shell's quasiparticle gives the level with the atoms held, and our own code corrects that for the cell's size, taking its charge as a point. VASP's energy of the relaxation that follows is added where an electron leaves, and subtracted where one arrives. A level that takes several electrons at once is the mean of its steps. These levels weren't converged in the cell's size or checked against measurements, and a d or f level can depend strongly on the functional from which G₀W₀ starts.", "host's_gap_eV": 3.52, "levels": {"(+1/0)": {"r²SCAN+rVV10's_level_as_percent_of_HSE06's_gap": 70, "G₀W₀'s_level_above_its_valence_band_eV": 2.56, "as_percent_of_its_gap": 73, "steps": [{"from_charge": 1, "to_charge": 0, "G₀W₀'s_level_with_the_atoms_held_eV": 3.73, "r²SCAN+rVV10's_relaxation_energy_eV": 1.28, "change_in_a_larger_supercell_eV": 0.12}]}, "(0/−1)": {"r²SCAN+rVV10's_level_as_percent_of_HSE06's_gap": 82, "G₀W₀'s_level_above_its_valence_band_eV": 2.76, "as_percent_of_its_gap": 78, "steps": [{"from_charge": -1, "to_charge": 0, "G₀W₀'s_level_with_the_atoms_held_eV": 2.28, "r²SCAN+rVV10's_relaxation_energy_eV": 0.51, "change_in_a_larger_supercell_eV": -0.03}]}}}}, "HSE06": {"method": {"name": "HSE06 supercell at one k-point, with the atoms relaxed from where r²SCAN+rVV10 left them after a search in PBEsol, and corrected for its size, with r²SCAN+rVV10's changes of energy in a larger supercell of 96 atoms", "program": "Our DFT code, after the semilocal runs in VASP 6.6.1, with our own scripts for the search, the relaxations and the size correction", "known_error": "As it's run here, against 9 measured levels of interstitials (all in Si or Ge), this method was 0.13 eV off on average, or 12% of the gap (28% at worst), where guessing mid-gap is 26% off. Any that it didn't find in the gap (2) count as at its edge. That missed our pass mark, since it lacked over a fifth of the levels. It gave no value for 1 more. The tests of the method as it's run here weren't blind: the calculation, and our rules for which values count, were refined after results on those cases had been seen, though nothing was fitted to them."}, "values": {"host_band_gap_eV": 2.94, "stable_charges": [3, 1, 0, -1], "transition_levels": [{"charges": "+3/+1", "above_valence_band_eV": 1.13, "below_conduction_band_eV": 1.81}, {"charges": "+1/0", "above_valence_band_eV": 2.33, "below_conduction_band_eV": 0.61}, {"charges": "0/-1", "above_valence_band_eV": 2.43, "below_conduction_band_eV": 0.52}], "capture_of_a_carrier": {"charge_before": 0, "captures": "hole", "zero_phonon_line_eV": 2.33, "relaxation_energy_eV": 1.26, "mean_phonon_energy_meV": null, "huang_rhys_factor": null, "classical_barrier_to_nonradiative_capture_eV": null, "emission_peak_if_radiative_eV": 1.07, "emission_width_at_300_K_eV": null}}}, "DD-RSH-CAM": {"method": {"name": "DD-RSH-CAM supercell at one k-point, with the atoms relaxed from where r²SCAN+rVV10 left them after a search in PBEsol, and corrected for its size, with r²SCAN+rVV10's changes of energy in a larger supercell of 96 atoms", "program": "Our DFT code, after the semilocal runs in VASP 6.6.1, with our own scripts for the search, the relaxations and the size correction", "known_error": "As it's run here, against 9 measured levels of interstitials (all in Si or Ge), this method was 0.23 eV off on average, or 20% of the gap (54% at worst), and mostly too high, where guessing mid-gap is 26% off. Any that it didn't find in the gap (2) count as at its edge. That missed our pass mark, since it lacked over a fifth of the levels. It gave no value for 1 more. The tests of the method as it's run here weren't blind: the calculation, and our rules for which values count, were refined after results on those cases had been seen, though nothing was fitted to them."}, "values": {"host_band_gap_eV": 3.75, "stable_charges": [3, 1, 0, -1], "transition_levels": [{"charges": "+3/+1", "above_valence_band_eV": 1.62, "below_conduction_band_eV": 2.13}, {"charges": "+1/0", "above_valence_band_eV": 2.66, "below_conduction_band_eV": 1.09}, {"charges": "0/-1", "above_valence_band_eV": 2.99, "below_conduction_band_eV": 0.76}], "capture_of_a_carrier": {"charge_before": 0, "captures": "hole", "zero_phonon_line_eV": 2.66, "relaxation_energy_eV": 1.13, "mean_phonon_energy_meV": null, "huang_rhys_factor": null, "classical_barrier_to_nonradiative_capture_eV": null, "emission_peak_if_radiative_eV": 1.53, "emission_width_at_300_K_eV": null}}}}, "agreement": "The functionals r²SCAN+rVV10, HSE06 and DD-RSH-CAM agree that this defect can turn positive (a donor level) or negative (an acceptor level), and that it is stable at a charge of +3, +1, 0 and −1. A level counts here however deep it is, and needn't dope the crystal. Of the levels that can be compared, (+1/0) differs most: r²SCAN+rVV10, HSE06 and DD-RSH-CAM put it 70%, 79% and 71% of the way up their gaps, and differ by 9% of the gap. These results aren't independent: the hybrids start from r²SCAN+rVV10's structures and spins, or from each other's, and try no other charge, and r²SCAN+rVV10 takes HSE06's band edges.", "formation_energy_from_the_elements_in_mid_gap": {"about": "The guest comes from its element at 0 K, and any atom that it replaces returns to its own, so no compound limits their chemical potentials. The Fermi level is in the middle of HSE06's gap, and each method has its own lowest charge there. The elements have r²SCAN's structures and magnetic orders in each method, but for weak moments and moves worth under 0.05 eV, and any change that r²SCAN found in a larger supercell is added in each. Unless it's noted otherwise, the r²SCAN and rev-vdW-DF2 values are VASP's, shifted by our DFT code's difference from it on single points in r²SCAN. The HSE06 value comes from the same code and supercells as its levels, with no dispersion forces. The rev-vdW-DF2 value comes from single points in VASP on r²SCAN's structures and spins, at each charge within 0.5 eV of the lowest in r²SCAN. HSE06's and rev-vdW-DF2's formation energies haven't been checked against measurements.", "r²SCAN+rVV10": {"program": "VASP, shifted towards our DFT code", "charge": 1, "energy_eV": 3.73}, "HSE06": {"program": "our DFT code", "charge": 1, "energy_eV": 3.75, "by_charge_with_fermi_level_at_valence_band_top_eV": {"+3": 0.02, "+1": 2.28, "0": 4.62, "−1": 7.04}}, "rev-vdW-DF2": {"program": "VASP, shifted towards our DFT code", "charge": 1, "energy_eV": 3.37}, "agreement": {"on_the_sign": "they agree", "spread_eV": 0.38, "spread_as_percent_of_the_mean_size": 11}}, "explaining_quantities": {"about": "These are for the first supercell, and the charges that came out stable, except those whose energy is only an estimate. Each functional relaxes from the last one's structure, and stops once it's predicted to gain under 8 meV more (16 in r²SCAN, after its first step), so distances may be a few hundredths of an Å off its own minimum, or still the last one's. One k-point can split bonds that should be equal, by as much as 6% for a soft centre in a narrow gap, and so a splitting of that size doesn't show a real distortion. A guest's move off its site may be false too. Orbitals are Kohn–Sham ones at the supercell's one k-point, which misses the band edges, and count from that functional's own valence-band top with no correction for the cell's charge, so they aren't transition levels. The nearest atoms needn't all be bonded.", "host_band_edges_on_r²SCAN+rVV10's_structure_with_the_mean_potentials_aligned": {"r²SCAN+rVV10": {"valence_band_top_eV": 0.0, "conduction_band_bottom_eV": 2.42}, "HSE06": {"valence_band_top_eV": -0.35, "conduction_band_bottom_eV": 2.6}}, "host_static_permittivity_in_r²SCAN_principal_values": [7.8, 8.1, 8.1], "r²SCAN+rVV10": {"moments_and_shares": "within VASP's atomic spheres", "by_charge": {"+3": {"nearest_atoms_Å": {"Se": [2.11, 2.13, 2.13, 2.15]}, "largest_move_of_a_host_atom_Å": 0.48, "the_cell's_moment_μB": 0, "highest_filled_orbital": {"eV": -0.15, "percent_on_the_guest": 0}, "lowest_empty_orbital": {"eV": 2.92, "percent_on_the_guest": 20}}, "+1": {"nearest_atoms_Å": {"Zn": [1.95], "Se": [2.11, 2.13, 2.14]}, "largest_move_of_a_host_atom_Å": 1.48, "the_cell's_moment_μB": 0, "highest_filled_orbital": {"eV": 0.4, "percent_on_the_guest": 16}, "lowest_empty_orbital": {"eV": 2.94, "percent_on_the_guest": 14}}, "0": {"nearest_atoms_Å": {"Se": [1.89], "Zn": [2.04, 2.16], "Mg": [3.52]}, "largest_move_of_a_host_atom_Å": 1.19, "the_cell's_moment_μB": 1, "moment_on_the_guest_μB": 0.2, "highest_filled_orbital": {"eV": 1.2, "percent_on_the_guest": 24}, "lowest_empty_orbital": {"eV": 2.07, "percent_on_the_guest": 23}}, "-1": {"nearest_atoms_Å": {"Se": [1.95], "Zn": [2.01, 2.03], "Mg": [3.41]}, "largest_move_of_a_host_atom_Å": 1.37, "the_cell's_moment_μB": 0, "highest_filled_orbital": {"eV": 1.71, "percent_on_the_guest": 22}, "lowest_empty_orbital": {"eV": 3.38, "percent_on_the_guest": 47}}}}, "HSE06": {"moments_and_shares": "Hirshfeld's and Voronoi's, in our DFT code", "by_charge": {"+3": {"nearest_atoms_Å": {"Se": [2.1, 2.12, 2.12, 2.13]}, "largest_move_of_a_host_atom_Å": 0.49, "the_cell's_moment_μB": 0, "highest_filled_orbital": {"eV": -0.18, "percent_on_the_guest": 0}, "lowest_empty_orbital": {"eV": 3.57, "percent_on_the_guest": 11}}, "+1": {"nearest_atoms_Å": {"Zn": [1.95], "Se": [2.1, 2.12, 2.13]}, "largest_move_of_a_host_atom_Å": 1.48, "the_cell's_moment_μB": 0, "highest_filled_orbital": {"eV": 0.46, "percent_on_the_guest": 18}, "lowest_empty_orbital": {"eV": 3.56, "percent_on_the_guest": 9}}, "0": {"nearest_atoms_Å": {"Se": [1.88], "Zn": [2.05, 2.18], "Mg": [3.52]}, "largest_move_of_a_host_atom_Å": 1.19, "the_cell's_moment_μB": 1, "moment_on_the_guest_μB": 0.27, "highest_filled_orbital": {"eV": 1.26, "percent_on_the_guest": 27}, "lowest_empty_orbital": {"eV": 2.69, "percent_on_the_guest": 26}}, "-1": {"nearest_atoms_Å": {"Se": [1.95], "Zn": [2.02, 2.04], "Mg": [3.42]}, "largest_move_of_a_host_atom_Å": 1.37, "the_cell's_moment_μB": 0, "highest_filled_orbital": {"eV": 1.8, "percent_on_the_guest": 26}, "lowest_empty_orbital": {"eV": 4.04, "percent_on_the_guest": 6}}}}, "DD-RSH-CAM": {"moments_and_shares": "Hirshfeld's and Voronoi's, in our DFT code", "by_charge": {"+3": {"nearest_atoms_Å": {"Se": [2.1, 2.11, 2.11, 2.13]}, "largest_move_of_a_host_atom_Å": 0.47, "the_cell's_moment_μB": 0, "highest_filled_orbital": {"eV": -0.2, "percent_on_the_guest": 0}, "lowest_empty_orbital": {"eV": 4.21, "percent_on_the_guest": 12}}, "+1": {"nearest_atoms_Å": {"Zn": [1.96], "Se": [2.1, 2.12, 2.13]}, "largest_move_of_a_host_atom_Å": 1.49, "the_cell's_moment_μB": 0, "highest_filled_orbital": {"eV": 0.62, "percent_on_the_guest": 20}, "lowest_empty_orbital": {"eV": 4.32, "percent_on_the_guest": 9}}, "0": {"nearest_atoms_Å": {"Se": [1.87], "Zn": [2.09, 2.22], "Mg": [3.5]}, "largest_move_of_a_host_atom_Å": 1.16, "the_cell's_moment_μB": 1, "moment_on_the_guest_μB": 0.3, "highest_filled_orbital": {"eV": 1.45, "percent_on_the_guest": 29}, "lowest_empty_orbital": {"eV": 3.58, "percent_on_the_guest": 28}}, "-1": {"nearest_atoms_Å": {"Se": [1.95], "Zn": [2.04, 2.05], "Mg": [3.41]}, "largest_move_of_a_host_atom_Å": 1.36, "the_cell's_moment_μB": 0, "highest_filled_orbital": {"eV": 2.03, "percent_on_the_guest": 27}, "lowest_empty_orbital": {"eV": 4.81, "percent_on_the_guest": 46}}}}}, "structure": {"host": {"relaxed_in": "r²SCAN+rVV10", "relaxed_by": "our DFT code", "cell": {"a": 4.081, "c": 5.816}, "sites": [["Mg", "1a", 0, 0, 0], ["Zn", "1c", 0.5, 0.5, 0.5], ["Se", "2g", 0, 0.5, 0.2628]], "starting_structure": "an ordered model of a disordered alloy, made by putting other elements into a structure from the Materials Project or the Crystallography Open Database and relaxing it with the learned potential PET-OMat"}, "defect_in_r²SCAN+rVV10": {"supercell_vectors_Å": [[-4.081, -8.161, -5.816], [4.081, -8.161, 5.816], [-8.161, 4.081, 5.816]], "the_16_nearest_atoms_from_the_guest_by_charge_Å": {"+3": [["Se", -0.03, 1.68, -1.28], ["Se", -1.68, -0.01, 1.31], ["Se", 0.01, -1.7, -1.29], ["Se", 1.72, 0.01, 1.29], ["Mg", 2.12, 2.19, -0.01], ["Mg", -2.15, -2.16, 0.0], ["Mg", 2.18, -2.14, -0.01], ["Mg", -2.19, 2.16, 0.03], ["Zn", 0.02, 0.0, 3.13], ["Zn", -0.02, -0.01, -3.13], ["Se", 2.06, 0.01, -4.32], ["Se", 0.04, 2.07, 4.32], ["Se", -0.01, -2.06, 4.34], ["Se", -2.09, 0.01, -4.32], ["Se", -4.09, -2.02, -1.55], ["Se", 4.08, 2.06, -1.54]], "+1": [["Zn", 1.63, 0.02, -1.07], ["Se", -1.58, -0.04, -1.39], ["Se", 0.19, -1.79, 1.14], ["Se", 0.18, 1.82, 1.11], ["Zn", -3.76, -0.11, -0.24], ["Mg", -1.78, -1.98, 2.78], ["Mg", -1.79, 2.05, 2.74], ["Mg", -1.59, 2.01, -3.05], ["Mg", -1.59, -2.06, -3.07], ["Mg", 2.37, -1.92, 2.63], ["Zn", 0.42, -4.0, -0.2], ["Zn", 0.34, 4.02, -0.26], ["Mg", 2.35, 2.02, 2.6], ["Se", 3.48, 0.0, -2.29], ["Se", -3.61, 1.98, 0.96], ["Se", -3.77, -2.05, 1.23]], "0": [["Se", -0.64, -0.02, -1.77], ["Zn", 1.87, 0.0, 0.81], ["Zn", -1.98, 0.01, 0.87], ["Mg", -0.05, 2.27, -2.69], ["Mg", -0.08, -2.32, -2.67], ["Se", 2.06, 2.1, 2.09], ["Se", 2.07, -2.11, 2.08], ["Se", -2.08, -2.11, 2.09], ["Se", -2.09, 2.12, 2.11], ["Se", 3.94, 0.01, -0.66], ["Se", -0.07, 3.95, -0.81], ["Se", -0.09, -3.99, -0.79], ["Se", -4.03, -0.03, -0.69], ["Mg", 0.0, -2.08, 3.55], ["Mg", -0.01, 2.09, 3.55], ["Zn", 2.0, 3.95, 0.5]], "-1": [["Se", -0.73, -0.02, -1.81], ["Zn", 1.92, 0.01, 0.61], ["Zn", -1.72, 0.0, 1.08], ["Mg", 0.06, 2.15, -2.64], ["Mg", 0.0, -2.24, -2.61], ["Se", 2.11, 2.06, 2.1], ["Se", 2.13, -2.05, 2.09], ["Se", -2.05, 2.18, 2.24], ["Se", -2.05, -2.16, 2.26], ["Se", -3.95, -0.04, -0.57], ["Se", 0.01, 3.91, -0.81], ["Se", -0.01, -3.97, -0.76], ["Mg", 0.1, -2.08, 3.59], ["Se", 4.11, 0.04, -0.61], ["Mg", 0.07, 2.11, 3.59], ["Zn", 2.05, 3.91, 0.54]]}}}, "notes": {"on all the methods": ["Charges from +3 to −3 were calculated, in a supercell of 48 atoms whose images lie 10.8 Å apart. There, at one mean-value k-point, away from Γ, VASP relaxed 215 defect structures with PBEsol, and then, with r²SCAN+rVV10, the best at each charge that the defect held. A relaxation stops, often at its first step in the second functional, once it is predicted to gain under 4 meV more in the first or 8 meV in the second (16 after its first step), and that gain is counted. One that runs out of steps may have up to 50 meV left. The size correction (after Kumagai and Oba) uses a static permittivity of 7.8 to 8.1 by axis. Of the structures in PBEsol, 120 began from random places, at charges of +3, +1, 0, −1 and −2, and one of these came to no usable end. An earlier best structure at each such charge was also relaxed further in PBEsol, towards a tolerance of 0.2 meV. Where PBEsol left other forms near the best there, the lowest few were relaxed in r²SCAN+rVV10 too. Last, twelve in PBEsol began from the best structure of a nearby charge. That stage, with its finds carried to nearby charges, lowered the first supercell's own state by 0.25 eV at −2 and 0.14 eV at −3. Since the first supercell's size can decide between close structures, eight more of them, at charges of +3, +1 and 0, were relaxed in r²SCAN+rVV10 in a larger one too. No clearly lower state came of that.", "At a charge of +3 and −3 at least one starting structure didn't settle, or moved atoms too far out for this cell, and is left out.", "Only its likeliest places and some random ones were calculated, so a lower one may have been missed.", "A guest that takes a host atom's site, and leaves that atom between the others, can count as this defect too, but the search often misses such forms. The values aren't compared with those of the two as separate defects, which may cost less.", "Only the nearest neighbours are listed, so longer bonds may be left out.", "Every value leaves out spin–orbit coupling, which in r²SCAN+rVV10 narrows the host's gap by 0.12 eV (5%).", "The host was relaxed with its symmetry kept. On a coarser k-mesh that both codes took, VASP's gap with the supercell's PAW files differs from our DFT code's in HSE06 by −0.015 eV (−0.5%), and in DD-RSH-CAM by −0.023 eV (−0.6%).", "DD-RSH-CAM's share of exact exchange comes from the electronic permittivity in r²SCAN, and wasn't made self-consistent. Fitted to the screening in the random-phase approximation on r²SCAN's bands, its inverse range is 1.19 Å⁻¹.", "The search can still miss a lower structure. In 91 settled defects of a random sample, twelve further random starting structures at each charge that they held lowered the least energy at some Fermi level by over 0.1 eV in 11, in r²SCAN's first supercell. The median of those falls was 0.4 eV (17% of the gap), and the largest 1.9 eV. Counting unstable charges too, 27 of 424 states fell by over 0.1 eV. This record's search had one more round than was tested there, and how often that still misses a structure wasn't measured.", "At a charge of −2 and −3, the search's last stage replaced its earlier state, for a gain of under 0.5 eV. That earlier state could still be the lower in a larger supercell or a hybrid.", "To scale any error here, 0.1 eV is 3.4% of this crystal's gap in HSE06. The tests and other runs of ours that the methods' notes cite mostly used earlier builds of the programs."], "on r²SCAN+rVV10": ["Aligned by the mean electrostatic potential, HSE06's valence-band top lies 0.35 eV below r²SCAN+rVV10's, and its conduction-band bottom 0.17 eV above r²SCAN+rVV10's, whose gap is 2.42 eV with the supercell's settings. Unless it is said below, a deep level stays put while those edges move, so its depth changes by that edge's shift.", "With r²SCAN+rVV10, VASP also relaxed the states that are stable or nearly so in a larger supercell, of 96 atoms whose images lie 14.2 Å apart, and corrected them likewise. That changed their energies by +0.23 eV at +3, −0.10 eV at +2, −0.10 eV at +1, +0.01 eV at 0, −0.01 eV at −1 and +0.27 eV at −2. The results include those changes, while the structures and the relaxation that follows a capture are the first cell's. Any other charge takes the change of the nearest one that was repeated. Counting from the valence-band top, the first cell alone gave (+3/+1) at 1.18 eV; (+1/0) at 1.95 eV; (0/−1) at 2.42 eV. A still larger cell might move (+3/+1), (+1/0) and the formation energy by up to as much again, either way.", "The level (+3/+1) takes more than one electron at once (negative U), and there the charge +2 lies 0.57 eV higher.", "At a charge of +3, it has 4 Se at 2.11 to 2.15 Å. At a charge of +1, it has 1 Zn at 1.95 Å and 3 Se at 2.11 to 2.14 Å, and one Zn atom has moved 1.5 Å away from it. At a charge of 0, with one unpaired electron and 71% of the atoms' spin on one B, one Se and one Zn, it has 1 Se at 1.89 Å and 2 Zn at 2.04 to 2.16 Å, and one Se atom has moved 1.2 Å away from it. At a charge of −1, it has 1 Se at 1.95 Å and 2 Zn at 2.02 Å, and one Se atom has moved 1.4 Å away from it.", "At a charge of 0 the defect can capture a hole from the valence-band top, which frees 2.07 eV. The atoms then rearrange, by 18.2 amu^½ Å in mass-weighted distance, and give 0.97 eV to phonons, so the emission peaks at 1.10 eV. Of that relaxation, 0.11 eV is the correction for the cell's size, mostly for the ions' polarisation beyond it. The motion and its forces are only those within the cell. An atom moves by 1.5 Å or more, even to the nearest copy of the final structure. Any error in HSE06's gap passes into these energies. So this capture's relaxation probably includes a step from one well to another, which one pair of parabolas doesn't describe, and no phonon energy, Huang–Rhys factor, barrier or width is given. The two charges' structures weren't found in matching places and orientations, and copies that are alike in the crystal can differ in energy in this supercell at its one k-point. So the final state was relaxed again from its copy nearest the initial structure, and ended 0.16 eV lower. The relaxation above is to the state as first found, and is unsure by at least that difference, which is 16% of it. In our tests of an earlier version of this method in GaN, emission peaks were 0.15 to 0.9 eV too low, or 4 to 26% of its gap.", "With the Fermi level at the valence-band top, the formation energy is 13.88 eV at a charge of −3. By these runs that charge is never stable, and in a larger cell the defect may not keep it.", "HSE06 often makes so wide a gap too narrow, by a few tenths of an eV or, in the widest, by over 2 eV, so levels may lie further from one edge or both than is given, and one just inside the true gap may be missed. The edges' error also passes into the formation energies of charged states, and of those with a shallow or localised carrier.", "The chemical potentials rest on energies at 0 K in r²SCAN+rVV10, by our DFT code, of the elements, the host and any competing phases, each relaxed within its symmetry and searched for lower magnetic states in small cells. Those phases were picked from lists of known and predicted crystals by earlier calculations and learned potentials' estimates, so one may have been missed. Unmeasured cells that seem to be only the host with a little of the guest weren't counted."], "on HSE06": ["Our DFT code then relaxed the perfect cell and eight of the defect's structures in HSE06, on the same lattice but without dispersion forces. The perfect cell's atoms moved by up to 0.01 Å, which gained 0.00 eV, and the defect's structures were given the same moves beforehand. The valence-band top and the gap of 2.94 eV are HSE06's by our DFT code for the crystal's own cell, whose atoms were relaxed likewise, but on a k-mesh and with its symmetry kept. That hardly changed the gap.", "At each structure's end our DFT code searched for a lower electronic state, with the net spin free. The atoms were held in that search, so it can miss a state that is lower only once they have moved. For the states that count it found none more than 0.03 eV lower.", "With r²SCAN+rVV10, VASP also relaxed the states that are stable or nearly so in a larger supercell, of 96 atoms whose images lie 14.2 Å apart, and corrected them likewise. That changed their energies by +0.23 eV at +3, −0.10 eV at +2, −0.10 eV at +1, +0.01 eV at 0, −0.01 eV at −1 and +0.27 eV at −2. HSE06 wasn't run in that cell, and its energies at those charges are given the same changes. A still larger cell might move a level by up to as much again, either way. Any other charge takes the change of the nearest one that was repeated.", "As the Fermi level rises through the gap, the defect's charge goes from +3 to +1, then 0, then −1. (+3/+1) lies 1.13 eV above the valence-band top and 1.81 eV below the conduction-band bottom. It takes more than one electron at once (negative U), and there the charge +2 lies 0.69 eV higher. (+1/0) lies 2.33 eV above the valence-band top and 0.61 eV below the conduction-band bottom. (0/−1) lies 2.43 eV above the valence-band top and 0.52 eV below the conduction-band bottom.", "Counting from the valence-band top, the study from r²SCAN+rVV10's energies, in the same gap, has (+3/+1) at 1.02 eV; (+1/0) at 2.07 eV; (0/−1) at 2.40 eV.", "At a charge of +3, it has 4 Se at 2.10 to 2.13 Å. At a charge of +1, it has 1 Zn at 1.95 Å and 3 Se at 2.10 to 2.13 Å, and one Zn atom has moved 1.5 Å away from it. At a charge of 0, with one unpaired electron and 67% of the atoms' spin on one B, one Se and one Zn, it has 1 Se at 1.88 Å and 2 Zn at 2.05 to 2.18 Å, and one Se atom has moved 1.2 Å away from it. At a charge of −1, it has 1 Se at 1.95 Å and 2 Zn at 2.03 Å, and one Se atom has moved 1.4 Å away from it.", "The defect's own relaxation in HSE06 gained 0.01 eV at +3, 0.01 eV at +2, 0.01 eV at +1, 0.01 eV at 0, 0.01 eV at −1, 0.01 eV at −2 and 0.01 eV at −3.", "At a charge of 0 the defect can capture a hole from the valence-band top, which frees 2.33 eV. The atoms then rearrange, by 18.1 amu^½ Å in mass-weighted distance, and give 1.26 eV to phonons, so the emission peaks at 1.07 eV. Of that relaxation, 0.11 eV is the correction for the cell's size, mostly for the ions' polarisation beyond it. The motion and its forces are only those within the cell. An atom moves by 1.5 Å or more, even to the nearest copy of the final structure. Any error in HSE06's gap passes into these energies. So this capture's relaxation probably includes a step from one well to another, which one pair of parabolas doesn't describe, and no phonon energy, Huang–Rhys factor, barrier or width is given. The two charges' structures weren't found in matching places and orientations, and copies that are alike in the crystal can differ in energy in this supercell at its one k-point. So the final state was relaxed again from its copy nearest the initial structure, and ended 0.17 eV lower. The relaxation above is to the state as first found, and is unsure by at least that difference, which is 13% of it. This hybrid's light, as it's calculated here, wasn't checked against measurement.", "The charge 0 is stable by only 0.05 eV, which is within this method's error, so it may not be stable at all. HSE06 often makes so wide a gap too narrow, by a few tenths of an eV or, in the widest, by over 2 eV, so levels may lie further from one edge or both than is given, and one just inside the true gap may be missed."], "on DD-RSH-CAM": ["Our DFT code then relaxed the perfect cell and eight of the defect's structures in DD-RSH-CAM, on the same lattice but without dispersion forces. The perfect cell's atoms moved by up to 0.02 Å, which gained 0.04 eV, and the defect's structures were given the same moves beforehand. The valence-band top and the gap of 3.75 eV are DD-RSH-CAM's by our DFT code for the crystal's own cell, whose atoms were relaxed likewise, but on a k-mesh and with its symmetry kept. That widened the gap by 0.01 eV. DD-RSH-CAM's share of exact exchange falls from 100% at short range to 19% at long range, which is the inverse of the crystal's electronic permittivity, and is half way between at 0.4 Å.", "At each structure's end our DFT code searched for a lower electronic state, with the net spin free. The atoms were held in that search, so it can miss a state that is lower only once they have moved. For the states that count it found none more than 0.03 eV lower.", "With r²SCAN+rVV10, VASP also relaxed the states that are stable or nearly so in a larger supercell, of 96 atoms whose images lie 14.2 Å apart, and corrected them likewise. That changed their energies by +0.23 eV at +3, −0.10 eV at +2, −0.10 eV at +1, +0.01 eV at 0, −0.01 eV at −1 and +0.27 eV at −2. DD-RSH-CAM wasn't run in that cell, and its energies at those charges are given the same changes. A still larger cell might move a level by up to as much again, either way. Any other charge takes the change of the nearest one that was repeated.", "As the Fermi level rises through the gap, the defect's charge goes from +3 to +1, then 0, then −1. (+3/+1) lies 1.62 eV above the valence-band top and 2.13 eV below the conduction-band bottom. It takes more than one electron at once (negative U), and there the charge +2 lies 0.69 eV higher. (+1/0) lies 2.66 eV above the valence-band top and 1.09 eV below the conduction-band bottom. (0/−1) lies 2.99 eV above the valence-band top and 0.76 eV below the conduction-band bottom.", "Counting from the valence-band top, the study from r²SCAN+rVV10's energies, in HSE06's gap of 2.9 eV, has (+3/+1) at 1.02 eV; (+1/0) at 2.07 eV; (0/−1) at 2.40 eV. That puts (+3/+1) 1.92 eV, (+1/0) 0.88 eV and (0/−1) 0.54 eV below HSE06's conduction-band bottom.", "At a charge of +3, it has 4 Se at 2.10 to 2.13 Å. At a charge of +1, it has 1 Zn at 1.96 Å and 3 Se at 2.10 to 2.13 Å, and one Zn atom has moved 1.5 Å away from it. At a charge of 0, with one unpaired electron and 69% of the atoms' spin on one B, one Se and one Zn, it has 1 Se at 1.87 Å and 2 Zn at 2.09 to 2.22 Å, and one Se atom has moved 1.2 Å away from it. At a charge of −1, it has 1 Se at 1.95 Å and 2 Zn at 2.04 Å, and one Se atom has moved 1.4 Å away from it.", "The defect's own relaxation in DD-RSH-CAM gained 0.01 eV at +3, 0.04 eV at +2, 0.03 eV at +1, 0.04 eV at 0, 0.03 eV at −1, 0.03 eV at −2 and 0.02 eV at −3.", "At a charge of 0 the defect can capture a hole from the valence-band top, which frees 2.66 eV. The atoms then rearrange, by 18.4 amu^½ Å in mass-weighted distance, and give 1.13 eV to phonons, so the emission peaks at 1.53 eV. Of that relaxation, 0.12 eV is the correction for the cell's size, mostly for the ions' polarisation beyond it. The motion and its forces are only those within the cell. An atom moves by 1.5 Å or more, even to the nearest copy of the final structure. Any error in DD-RSH-CAM's gap passes into these energies. So this capture's relaxation probably includes a step from one well to another, which one pair of parabolas doesn't describe, and no phonon energy, Huang–Rhys factor, barrier or width is given. The two charges' structures weren't found in matching places and orientations, and copies that are alike in the crystal can differ in energy in this supercell at its one k-point. So the final state was relaxed again from its copy nearest the initial structure, and ended 0.18 eV lower. The relaxation above is to the state as first found, and is unsure by at least that difference, which is 16% of it. This hybrid's light, as it's calculated here, wasn't checked against measurement."]}, "run_times": ["HSE06 single point, with a search for lower states, in our DFT code, 2 runs (48 to 49 atoms): 80 to 341 s each on 8 vCPUs (AMD EPYC, Intel Xeon).", "HSE06 relaxation, with a search for lower states, in our DFT code, 10 runs (48 to 49 atoms): 96 to 1,034 s each on 8 vCPUs (AMD EPYC, Intel Xeon).", "HSE06 band edges of the host in our DFT code (4 atoms): 5 s on 16 vCPUs (AMD EPYC).", "HSE06 relaxation of the host's own cell in our DFT code (4 atoms): 27 s on 8 vCPUs (Intel Xeon).", "HSE06 band edges of the host in our DFT code (4 atoms): 19 s on 8 vCPUs (Intel Xeon).", "DD-RSH-CAM single point, with a search for lower states, in our DFT code, 2 runs (48 to 49 atoms): 98 to 307 s each on 8 vCPUs (AMD EPYC, Intel Xeon).", "DD-RSH-CAM relaxation, with a search for lower states, in our DFT code, 10 runs (48 to 49 atoms): 163 to 1,515 s each on 8 vCPUs (AMD EPYC, Intel Xeon).", "DD-RSH-CAM band edges of the host in our DFT code (4 atoms): 6 s on 16 vCPUs (AMD EPYC).", "DD-RSH-CAM relaxation of the host's own cell in our DFT code (4 atoms): 16 s on 8 vCPUs (Intel Xeon).", "DD-RSH-CAM band edges of the host in our DFT code (4 atoms): 14 s on 8 vCPUs (Intel Xeon).", "HSE06 single point of a reference in our DFT code (12 atoms): 18 s on 8 vCPUs (AMD EPYC).", "r²SCAN+rVV10 single point, with a search for lower states, in our DFT code, 5 runs (48 to 49 atoms): 48 to 339 s each on 8 vCPUs (AMD EPYC, Intel Xeon).", "r²SCAN+rVV10 single point of a reference in our DFT code (12 atoms): 3 s on 8 vCPUs (AMD EPYC).", "G₀W₀ of the host in our DFT code (4 atoms): 22 s on 16 vCPUs (Intel Xeon).", "G₀W₀ of a doped supercell in our DFT code, 2 runs (49 atoms): 130 to 144 s each on 16 vCPUs (AMD EPYC)."]}